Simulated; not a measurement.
{"formula": "NaPuTeSe", "space_group": "R3m", "property": "magnetic ground state among collinear orders", "method": {"name": "r²SCAN+rVV10", "program": "dft", "known_error": "On compounds of Ce, Yb and the actinides in our tests, it told rightly whether a magnet has a net moment or is an antiferromagnet in 29 of 41, and gave moments to 30 of 43 that have no magnetic order."}, "notes": ["The moments are spins alone, and a site's is that within a sphere whose radius is about 0.4 of its atom's shortest bond.", "The values with spin–orbit coupling rest on a further run, with no atom moved and the spins started along c. All the others leave it out. A small change in an actinide's spin doesn't show that the coupling matters little.", "A partly filled 5f shell has several states in r²SCAN, and a calculation can end in one that is up to 0.1 eV per atom above the lowest, with another gap and another ranking of the magnetic orders.", "The moments on plutonium are the spins alone, without the orbital moment, which opposes the spin and is usually as large or larger. The real moments on plutonium, and their order, may be quite different, or they may vanish. With five 5f electrons plutonium's real moment is about 1 μB at most, and with six it is zero, so a larger spin here doesn't mean a larger real moment.", "r²SCAN puts the filled 5f levels of plutonium too high and the empty ones too low, so the real gap may be much wider than r²SCAN's.", "The ground state's two gaps alone don't show whether spin–orbit coupling has inverted the bands.", "With spin–orbit coupling a gap in r²SCAN+rVV10 is usually too narrow, unless the bands are inverted, so it needn't be nearer the real one than the gap without."], "caution": "Some of these results are doubtful; see the notes after them.", "values": {"magnetic_order": "ferromagnetic", "kind_of_order_is_decided_in_this_method": false, "net_moment_μB_per_formula_unit": 5.0, "magnetisation_T": 0.5, "site_moments_μB": {"Pu": 4.86, "Te": -0.09, "Se": -0.07}, "with_spin_orbit": {"sizes_of_spin_moments_μB": {"Pu": 4.68}, "net_spin_moment_μB_per_formula_unit": 4.86}, "without_it_on_the_same_k_points": {"sizes_of_spin_moments_μB": {"Pu": 4.86}, "net_spin_moment_μB_per_formula_unit": 5.0}, "list_of_orders_from_another_structure_or_filling": [{"order": "spins opposed in 2/3 of the Pu–Pu pairs at 4.31 Å, 1/3 at 7.47 Å and 2/3 at 7.61 Å", "energy_meV_per_magnetic_atom": -103}, {"order": "spins opposed in 2/3 of the Pu–Pu pairs at 4.31 Å, 2/3 at 7.47 Å and 1/3 at 7.61 Å", "energy_meV_per_magnetic_atom": -88}, {"order": "spins opposed in 2/3 of the Pu–Pu pairs at 4.31 Å, 2/3 at 7.47 Å and 2/3 at 7.61 Å", "energy_meV_per_magnetic_atom": -87}, {"order": "parallel spins", "energy_meV_per_magnetic_atom": 0}]}, "structure": {"cell": {"a": 4.365, "c": 21.287}, "sites": [["Na", "3a", 0, 0, 0], ["Pu", "3a", 0, 0, 0.4884], ["Te", "3a", 0, 0, 0.2419], ["Se", "3a", 0, 0, 0.7503]], "relaxed_in": "r²SCAN+rVV10", "starting_structure": "a calculated one from the Alexandria database"}, "ground_state": {"method": "r²SCAN+rVV10", "program": "dft", "energy_above_hull_meV_per_atom": 7}, "notes_on_the_results": {"notes": ["Opposed spins lay about as low or lower in the rougher runs, and that order may not have been relaxed in the structure by which parallel spins then gained, so the kind of order isn't decided.", "By their coarse meshes of k-points, the list's energies can be several meV off.", "This is the lowest state found from nine collinear starts. The list's distances and energies, per Pu, are from rougher runs with fewer k-points, on the structure to which parallel spins first relaxed. With the two compared states relaxed and with the full k-points, the best other state lies 14.0 meV per Pu higher. The gap depends on the magnetic order: on the k-points of the final runs in r²SCAN+rVV10, an order with opposed spins at +14.0 meV per Pu has a gap about 0.3 eV wider than the given order's. The list leaves out further states, from +1.3 up. In the list, the state at 0 is a metal.", "Parallel spins gain 127 meV per Pu on leaving the crystal's symmetry, under which the electrons share a degenerate level's orbitals equally. That comes from filling some of those orbitals rather than others, together with the distortion, and mostly from the filling if the atoms hardly move.", "Spin–orbit coupling, which the search of orders leaves out, splits an f shell's levels by itself, so the real crystal may gain nothing by distorting.", "A distortion to a lower symmetry strains the crystal by up to 0.2% and shifts atoms by up to 0.01 Å, which is averaged out in the structure that is given.", "Another order, which lay 1.3 meV per Pu above parallel spins in the rougher runs, has no final run on this state's structure. So their lead may be smaller.", "The list is from before parallel spins gained 127 meV per Pu, so its differences hold much of that gain, and aren't couplings of the spins."]}}